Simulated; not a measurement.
{"formula": "NaH2PO4·2H2O", "space_group": "P2_12_12_1", "property": "lattice thermal conductivity", "of": {"temperature_K": 300}, "method": {"name": "the phonons' Boltzmann equation with three-phonon, four-phonon and isotope scattering, and wave-like tunnelling between branches, on forces from r²SCAN", "program": "The DFT code, phono3py 4.13 and FourPhonon 1.3, with our own scripts for the force constants", "known_error": "In our tests near 300 K, some in PBEsol, crystals that were too anharmonic for this method or had imaginary modes came out at 0.3 to 4 times the measured value."}, "notes": ["An element's sites are numbered in the order in which the structure lists them.", "Wavevectors q are in the reciprocal axes of the conventional cell.", "The remaining notes are on the crystal's structure and ground state.", "The gap in r²SCAN is typically 20 to 30% too narrow, by our tests."], "caution": "Some of these results are doubtful; see the notes after them.", "values": {"conductivity_W_per_m_K": null}, "structure": {"cell": {"a": 6.548, "b": 7.183, "c": 11.259}, "sites": [["Na", "4a", 0.2175, 0.1091, 0.4216], ["H", "4a", 0.0143, 0.4347, 0.3766], ["H", "4a", 0.0159, 0.0959, 0.6518], ["H", "4a", 0.0936, 0.4713, 0.5039], ["H", "4a", 0.1244, 0.6495, 0.2556], ["H", "4a", 0.1427, 0.4709, 0.1802], ["H", "4a", 0.2252, 0.2654, 0.9669], ["P", "4a", 0.0419, 0.7839, 0.6517], ["O", "4a", 0.0236, 0.3785, 0.4554], ["O", "4a", 0.0452, 0.5453, 0.2264], ["O", "4a", 0.0528, 0.7741, 0.7847], ["O", "4a", 0.0687, 0.9872, 0.6022], ["O", "4a", 0.1823, 0.2204, 0.8846], ["O", "4a", 0.1977, 0.6653, 0.5861]], "relaxed_in": "r²SCAN", "starting_structure": "a measured one from the Crystallography Open Database"}, "ground_state": {"method": "r²SCAN", "program": "dft", "energy_above_hull_meV_per_atom": 0, "magnetic_order": "none"}, "notes_on_the_results": {"notes": ["The conductivity isn't settled, since the calculation gives its phonons a mean width of 14.3% of their frequencies, which is too wide for the method, whose limit is 8%. That width may be the method's error, since the crystal has stiff bonds, with phonons up to 3719 cm⁻¹, and where such bonds swing, as in a molecular ion, this method can overstate four-phonon scattering. Without four-phonon scattering, whose calculated rates are unsure once they are so high, the mean width would be 3.2%. The fitted force constants give no imaginary phonon.", "The solution itself came to 1.59 W/(m K), as a mean over directions. That and the figures below may be far off, and count as no values. In our tests, crystals that were too anharmonic mostly came out at 0.4 to 0.9 times their measured conductivities, but CuI at 4 times. The force constants were fitted to the forces in 70 randomly displaced supercells, with Born charges found by perturbation theory with r²SCAN.", "By direction, the solution came to 1.28 W/(m K) along a, 1.74 along b and 1.76 along c.", "The heat capacity is 2.25 MJ/(m³ K). In displacements as large as classical thermal motion's, the cubic forces are 17% of the harmonic ones. The strongest bonds set that figure, which says little of a loosely held atom. Over all the modes, most of which carry little heat, the phonons' widths are on average 14.3% of their frequencies, and would be 3.2% without four-phonon scattering. Four-phonon collisions make 27% of the scattering of those that carry the heat.", "Half of the heat is carried by phonons below 43 cm⁻¹, and nine tenths below 111, in a spectrum that reaches 3719 and whose widest gap runs from 1688 to 2629. Half is carried by free paths of over 9.4 nm, in modes that hold 0.68% of the heat capacity. Half is carried by phonons that are faster than 2.2 km/s, and half by those that live longer than 3.6 ps. These medians follow whichever modes still carry the heat, so more scattering can raise them.", "By frequency, 46% of the heat is carried below 40 cm⁻¹, and from there, in steps of 20 cm⁻¹, the shares are 29, 9, 4, 3, 1, 1, 1 and 1%, with 5% above 200. By branch, counted from the lowest at each wavevector, the first 6 carry 33, 25, 19, 3, 3 and 1%, and the other 162 together 15%.", "These are the 8 modes with the largest shares of the heat on this mesh of 75 wavevectors, each with its number of equivalent wavevectors, its frequency, speed and lifetime, and their joint share: branch 3 at q = (1/5, 0, 0), ×2, 38 cm⁻¹, 3.5 km/s, 5.9 ps, 5.5%; branch 1 at q = (1/5, 1/5, 1/3), ×8, 37 cm⁻¹, 2.0 km/s, 5.4 ps, 5.1%; branch 3 at q = (0, 1/5, 0), ×2, 44 cm⁻¹, 4.2 km/s, 4.1 ps, 5.0%; branch 1 at q = (0, 1/5, 1/3), ×4, 33 cm⁻¹, 2.3 km/s, 5.6 ps, 3.9%; branch 2 at q = (0, 1/5, 0), ×2, 28 cm⁻¹, 2.8 km/s, 7.2 ps, 3.9%; branch 1 at q = (1/5, 1/5, 0), ×4, 31 cm⁻¹, 2.1 km/s, 7.0 ps, 3.9%; branch 1 at q = (0, 0, 1/3), ×2, 29 cm⁻¹, 3.0 km/s, 5.3 ps, 3.8%; branch 2 at q = (1/5, 1/5, 0), ×4, 43 cm⁻¹, 2.9 km/s, 3.6 ps, 3.7%. The modes nearest Γ also stand for the longer waves that the mesh misses, so their shares, and those of the lowest frequencies, depend on the mesh. The four-phonon rates are sampled at random, so the lifetime and share of a mode that is scattered mostly that way can be far off.", "It would be 17% higher without four-phonon scattering, the same with one isotope of each element, and the same by relaxation times, which treat every collision as resisting the flow. Tunnelling between modes gives 67% of it, or 1.1 W/(m K), which is left out of the shares of the heat above. Our own correction for the longest sound waves, which phono3py's mesh samples poorly, gives 8% of the conductivity. In grains of 100 nm, whose walls scatter every phonon, it is 1.54 W/(m K), or 97% as much. That includes 1.1 W/(m K) of tunnelling, which was calculated again with the walls' scattering added to the modes' widths. Of the heat in those grains, tunnelling aside, half is carried below 43 cm⁻¹ and nine tenths below 122, and the lowest three branches carry 75%. With tunnelling, the conductivity within such a grain is 1.23 W/(m K) along a, 1.68 along b and 1.71 along c. Tunnelling isn't calculated again for the mean values without four-phonon scattering and with one isotope of each element, but is held at 1.1 W/(m K).", "By the fitted force constants, the lowest optical mode at Γ is 63 cm⁻¹, with 73% of its kinetic energy on O (18% on O4 and 17% on O6) and 18% on P; and the lowest mode of the waves that double the cell, at q = (0, 0, 1/2), is 43 cm⁻¹, with 64% of its kinetic energy on O (13% on O4 and 12% on O5), 20% on P and 12% on Na. A mode can be low because its atoms are heavy, so these shares needn't show which atom is held most loosely.", "At 300 K its phonons are strongly damped. Heat then also shifts their frequencies, which is left out, and can change the value by a third or more. The widths and the four-phonon share may be too high, and the conductivity too low, since the crystal has stiff bonds, with phonons up to 3719 cm⁻¹, and where such bonds swing, as in a molecular ion, this method can overstate four-phonon scattering. Hydrogen's zero-point motion is large, and its effect on the force constants is left out. In our test, r²SCAN gave LiH 1.5 times its measured conductivity, and NaH 3 times a pressed pellet's.", "A separate calculation of its harmonic spectrum, by frozen waves, found no imaginary mode at its own wavevectors."]}, "run_times": {"this_property": ["Drawing of randomly displaced supercells: 11 s on 4 vCPUs (Intel Xeon).", "r²SCAN single point, 74 runs: from 7 s (168 atoms, 2 k-points) to 42 s (280 atoms, 6 k-points) on 16 vCPUs, summing to 20 min.", "r²SCAN DFPT permittivity and Born charges with their ground state (56 atoms, 18 k-points, further k-points of its own for the field's response): 24 s on 16 vCPUs (AMD EPYC).", "phono3py and FourPhonon, phonon Boltzmann transport with three-phonon scattering and randomly sampled four-phonon processes, after a fit of force constants to given forces (56 atoms, 75 three-phonon q-points): 19 min on 32 vCPUs (AMD EPYC).", "Together these used 16 vCPU-hours."]}}